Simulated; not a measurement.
{"formula": "La3CoO6", "space_group": "Cmc2_1", "property": "dielectric response", "method": {"name": "r²SCAN+U (U = 2.3 eV on Co) finite displacements for the vibrations and the Born charges, by forces and Berry phases, and HSE06 perturbation theory for the electronic permittivity, at 0 K, in its magnetic order", "program": "dft", "known_error": "In our tests of this method on magnetic insulators in which HSE06 gave a value, most of them with a U, the electronic permittivity was typically 5% from the measured one (12 crystals, whose mean errors reached 10%), and the static one typically 7% (15, many measured at room temperature, whose mean errors reached 21%)."}, "notes": ["Perturbation theory here doesn't take r²SCAN with spin, so the electronic permittivity is HSE06's, on the same structure.", "The indices and the reflectance, at normal incidence, hold well below the gap and above the vibrations, and the polarisability is by Clausius and Mossotti's relation. A single permittivity is a mean over directions, and the single index and the reflectance follow from the mean electronic permittivity. The principal indices are listed lowest first, and the birefringence is their spread.", "Tensors have x along a and y in the plane of a and b, and a Born tensor is that of the atom at its site's listed position, with a row for each direction of the field. An element's sites are numbered in the structure's order.", "The listed frequencies are harmonic, at Γ and transverse, with each degenerate set given once. Stability away from Γ wasn't calculated.", "The static permittivity is for a cell that keeps its shape, so it leaves out any part from a piezoelectric strain.", "The remaining notes are on the crystal's structure and ground state.", "In our tests on oxides, the gap in r²SCAN with a U missed measured ones by 0.5 eV on average, and was about as often too wide as too narrow.", "r²SCAN+U can choose the wrong magnetic order, or give one to a crystal that really has none."], "values": {"static_permittivity": 17.9, "electronic_permittivity": 4.14, "ionic_permittivity": 13.7, "refractive_index": 2.04, "principal_refractive_indices": [1.986, 2.034, 2.084], "birefringence": 0.097, "reflectance_below_the_gap": 0.116, "electronic_polarisability_Å3_per_formula_unit": 19.3, "static_permittivity_tensor": [[17.2, 0, 0], [0, 17.9, 0], [0, 0, 18.5]], "electronic_permittivity_tensor": [[3.95, 0, 0], [0, 4.14, 0], [0, 0, 4.34]], "born_charges_e": [{"site": "La1", "mean": 4.09, "tensor": [[3.79, 0, 0], [0, 4.2, -0.29], [0, -0.05, 4.29]]}, {"site": "La2", "mean": 4.2, "tensor": [[4.21, 0.48, 0.45], [0.29, 4.11, 0.03], [0.22, -0.19, 4.27]]}, {"site": "Co", "mean": 2.69, "tensor": [[1.9, 0, 0], [0, 2.7, 0.26], [0, 0.33, 3.45]]}, {"site": "O1", "mean": -2.57, "tensor": [[-2.0, 0, 0], [0, -1.99, -0.33], [0, -0.2, -3.72]]}, {"site": "O2", "mean": -2.26, "tensor": [[-1.93, 0, 0], [0, -2.83, -0.34], [0, -0.32, -2.02]]}, {"site": "O3", "mean": -2.47, "tensor": [[-2.37, 0.4, 0.03], [0.51, -2.66, -0.19], [0.02, -0.19, -2.37]]}, {"site": "O4", "mean": -2.7, "tensor": [[-2.72, -0.13, -0.16], [-0.13, -2.49, -0.19], [-0.09, -0.25, -2.9]]}], "infrared_active_frequencies_cm-1": [91, 100, 107, 110, 118, 120, 126, 149, 150, 151, 167, 169, 179, 194, 211, 213, 222, 223, 259, 259, 263, 268, 274, 279, 283, 289, 289, 290, 332, 338, 349, 350, 374, 437, 466, 484, 489, 491, 503, 519, 575, 593, 614, 628], "permittivity_that_each_adds": [0.1, 0.38, 0.02, 0.04, 0.0, 0.0, 0.0, 1.86, 0.81, 1.26, 0.73, 0.11, 0.0, 0.0, 0.55, 0.15, 0.03, 0.01, 0.33, 0.15, 0.25, 0.72, 1.41, 0.62, 0.16, 1.11, 1.13, 0.1, 0.19, 0.17, 0.41, 0.0, 0.13, 0.01, 0.17, 0.06, 0.02, 0.01, 0.2, 0.1, 0.19, 0.01, 0.01, 0.0], "other_optical_frequencies_cm-1": [71, 109, 130, 134, 157, 207, 231, 274, 297, 323, 356, 462, 531], "highest_polar_longitudinal_frequency_cm-1": 667}, "structure": {"cell": {"a": 9.418, "b": 11.808, "c": 5.691}, "sites": [["La", "4a", 0, 0.1055, 0], ["La", "8b", 0.1972, 0.3898, 0.0411], ["Co", "4a", 0, 0.3144, 0.5754], ["O", "4a", 0, 0.2847, 0.2601], ["O", "4a", 0, 0.4524, 0.7223], ["O", "8b", 0.1514, 0.2403, 0.7472], ["O", "8b", 0.1593, 0.012, 0.2746]], "relaxed_in": "r²SCAN+U (U = 2.3 eV on Co)", "starting_structure": "a calculated one from the Open Quantum Materials Database"}, "ground_state": {"method": "r²SCAN+U", "program": "dft", "energy_above_hull_meV_per_atom": 9, "magnetic_order": "ferromagnetic"}, "notes_on_the_results": {"notes": ["Of the 13.7 that the ions add to the mean permittivity, 1.86 comes from the vibration at 149 cm⁻¹ (kinetic energy 37% Co, 36% La and 28% O), 1.41 from that at 274 cm⁻¹ (77% O and 19% Co) and 1.26 from that at 151 cm⁻¹ (54% O, 23% La and 23% Co). The lowest vibration that adds 0.1 or more is at 100 cm⁻¹ (92% La), and adds 0.38. The polar vibrations' mean frequency, weighted by what each adds and taken over inverse squares, is 197 cm⁻¹.", "The lowest optical vibration's kinetic energy is 86% La, and the highest one's 98% O.", "For comparison, the crystal was relaxed again and calculated wholly in PBEsol, with a U of 3.32 eV on Co. Its volume there is 2.5% smaller. Its gap on the k-mesh is then 1.50 eV. That gives a mean electronic permittivity of 5.06 and a static one of 19.0, with the lowest vibration at 70 cm⁻¹. That relaxation, and any run in PBEsol with phonons or Berry phases, count in this record's times, but not in its values."]}, "run_times": {"this_property": ["r²SCAN+U finite-difference Γ-point phonons with their ground state (20 atoms, 54 k-points, spin-polarised): 27 min on 16 vCPUs (AMD EPYC).", "r²SCAN+U single point with Berry-phase polarisation, 35 runs (20 atoms, 80 k-points, spin-polarised): 31 to 81 s each on 16 vCPUs (Intel Xeon), summing to 34 min.", "HSE06 single point (20 atoms, 3×3×3 k-mesh, spin-polarised): 5.3 min on 16 vCPUs (Intel Xeon).", "HSE06 DFPT permittivity and Born charges with their ground state (20 atoms, 3×3×3 k-mesh, further k-points of its own for the field's response, spin-polarised): 7.9 min on 32 vCPUs (Intel Xeon).", "PBEsol+U single point, 5 runs (20 atoms, spin-polarised): from 14 s (16 k-points, light settings) to 65 s (120 k-points) on 4 vCPUs (AMD EPYC), summing to 2.3 min.", "PBEsol+U search for the lowest filling of the orbitals, 2 runs (20 atoms, 8 k-points, spin-polarised, light settings): 13 to 50 s each on 4 vCPUs (AMD EPYC).", "PBEsol+U relaxation (20 atoms, 32 k-points, spin-polarised, 7 steps): 25 s on 16 vCPUs (AMD EPYC).", "PBEsol+U single point with band energies, 2 runs (20 atoms, 120 k-points, spin-polarised): 26 s (bands at 13 k-points) and 37 s (bands at 57 k-points) on 16 vCPUs (AMD EPYC).", "PBEsol+U DFPT Γ-point phonons, permittivity and Born charges with their ground state (20 atoms, 90 k-points, spin-polarised): 1.9 h on 16 vCPUs (Intel Xeon).", "Together these used 53 vCPU-hours."]}}